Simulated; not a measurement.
{"formula": "Ba3Ga2HfO8", "space_group": "P-3m1", "property": "phonon spectrum", "method": {"name": "harmonic phonons by finite displacements in r²SCAN", "program": "Our DFT code for the forces and phonopy 4.13 for the interpolation, with our own scripts for the force constants and sums", "known_error": "In our tests of r²SCAN, 11 of 136 crystals with a measured structure had an imaginary mode, and in 7 crystals whose lowest mode was at 20i to 73i cm⁻¹, VASP's lay within 9 cm⁻¹ of it."}, "notes": ["The force constants are from frozen waves at 4 distinct wavevectors, on a superlattice that is at least 11 Å across.", "The LO–TO splitting is from Born charges and ε∞ found by perturbation theory in our DFT code with r²SCAN.", "The optical frequencies at Γ are without the shift of the longitudinal modes.", "The zone's boundary is listed only where a wave doubles the cell.", "The dispersion's lines are in the reciprocal axes of the conventional cell, and run from Γ up to the wave that doubles the primitive cell. A point with * is interpolated, which is least sure for the lowest branches, and can make a real mode imaginary. At ζ = 0 the longitudinal modes have their shift for that direction.", "A negative frequency is an imaginary one.", "The values leave out spin–orbit coupling.", "The remaining notes are on the crystal's structure and ground state.", "The gap in r²SCAN is typically 20 to 30% too narrow, by our tests."], "caution": "Some of these results are doubtful; see the notes after them.", "structure": {"cell": {"a": 5.815, "c": 7.457}, "sites": [["Ba", "1a", 0, 0, 0], ["Ba", "2d", "1/3", "2/3", 0.3344], ["Ga", "2d", "1/3", "2/3", 0.7756], ["Hf", "1b", 0, 0, 0.5], ["O", "2d", "1/3", "2/3", 0.0127], ["O", "6i", 0.1654, 0.8346, 0.667]], "relaxed_in": "r²SCAN", "starting_structure": "a calculated one from the Alexandria database"}, "values": {"has_imaginary_modes": true, "most_imaginary_frequency_cm-1": -95, "most_imaginary_at": "A", "highest_frequency_cm-1": 824, "optical_frequencies_at_gamma_cm-1": [-94, -94, 86, 88, 88, 92, 92, 98, 119, 119, 130, 130, 133, 133, 174, 174, 199, 219, 219, 248, 250, 271, 271, 282, 282, 286, 286, 308, 345, 345, 396, 588, 588, 625, 625, 694, 740, 779, 813], "highest_longitudinal_frequency_at_gamma_cm-1": 821, "frequencies_at_zone_boundary_cm-1": {"A": [-95, -95, 37, 37, 76, 76, 96, 96, 106, 110, 128, 128, 128, 128, 128, 131, 134, 181, 181, 199, 220, 220, 232, 249, 262, 262, 272, 272, 297, 297, 344, 344, 378, 414, 588, 588, 625, 625, 723, 774, 806, 824], "M": [-73, -56, -33, 69, 78, 88, 89, 90, 93, 96, 114, 116, 141, 144, 162, 167, 172, 193, 200, 201, 222, 225, 228, 245, 262, 279, 284, 291, 310, 323, 326, 371, 393, 395, 584, 606, 627, 705, 707, 760, 765, 800], "L": [-61, -34, -32, 80, 82, 91, 92, 101, 104, 106, 114, 119, 127, 149, 158, 171, 177, 192, 196, 198, 220, 222, 234, 244, 270, 273, 276, 300, 317, 320, 324, 345, 397, 399, 584, 606, 627, 682, 702, 771, 785, 798]}, "dispersion_cm-1": {"(ζ, 0, 0)": {"ζ = 0": [-94, -40, 0, 0, 0, 86, 88, 92, 92, 97, 98, 119, 119, 130, 133, 133, 143, 174, 174, 199, 219, 240, 248, 250, 271, 271, 282, 282, 286, 308, 345, 345, 385, 396, 588, 625, 625, 692, 694, 740, 779, 813], "ζ = 1/4*": [-86, 26, 35, 43, 63, 68, 82, 96, 101, 101, 107, 123, 129, 135, 136, 157, 158, 180, 183, 216, 217, 223, 235, 250, 256, 275, 282, 297, 297, 305, 341, 368, 384, 395, 586, 615, 626, 699, 701, 746, 775, 808], "ζ = 1/2": [-73, -56, -33, 69, 78, 88, 89, 90, 93, 96, 114, 116, 141, 144, 162, 167, 172, 193, 200, 201, 222, 225, 228, 245, 262, 279, 284, 291, 310, 323, 326, 371, 393, 395, 584, 606, 627, 705, 707, 760, 765, 800]}, "(ζ, ζ, 0)": {"ζ = 0": [-94, -40, 0, 0, 0, 86, 88, 92, 92, 97, 98, 119, 119, 130, 133, 133, 143, 174, 174, 199, 219, 240, 248, 250, 271, 271, 282, 282, 286, 308, 345, 345, 385, 396, 588, 625, 625, 692, 694, 740, 779, 813], "ζ = 1/3*": [-93, -43, -43, 73, 89, 91, 91, 92, 92, 111, 129, 130, 130, 147, 147, 179, 183, 183, 183, 205, 205, 218, 255, 256, 256, 287, 287, 306, 315, 315, 317, 366, 394, 394, 601, 601, 610, 709, 709, 765, 765, 795], "ζ = 1/2": [-73, -56, -33, 69, 78, 88, 89, 90, 93, 96, 114, 116, 141, 144, 162, 167, 172, 193, 200, 201, 222, 225, 228, 245, 262, 279, 284, 291, 310, 323, 326, 371, 393, 395, 584, 606, 627, 705, 707, 760, 765, 800]}, "(0, 0, ζ)": {"ζ = 0": [-94, -94, 0, 0, 0, 88, 88, 92, 92, 98, 102, 119, 119, 130, 130, 133, 157, 174, 174, 199, 219, 219, 248, 265, 271, 271, 282, 282, 286, 286, 345, 345, 396, 403, 588, 588, 625, 625, 740, 754, 813, 821], "ζ = 1/4*": [-95, -95, 25, 25, 65, 82, 82, 94, 94, 108, 109, 122, 122, 131, 131, 134, 149, 177, 177, 199, 219, 219, 242, 257, 268, 268, 274, 274, 294, 294, 345, 345, 385, 411, 588, 588, 625, 625, 730, 766, 810, 823], "ζ = 1/2": [-95, -95, 37, 37, 76, 76, 96, 96, 106, 110, 128, 128, 128, 128, 128, 131, 134, 181, 181, 199, 220, 220, 232, 249, 262, 262, 272, 272, 297, 297, 344, 344, 378, 414, 588, 588, 625, 625, 723, 774, 806, 824]}}, "density_of_states": {"bin_width_cm-1": 50, "percent_of_modes": [2, 12, 15, 11, 11, 11, 7, 6, 1, 0, 0, 2, 5, 2, 3, 5, 2], "percent_imaginary": 5.5}, "mean_frequency_cm-1": null, "zero_point_energy_meV_per_atom": null, "vibrational_entropy_J_per_K_mol_atoms": null, "isochoric_heat_capacity_J_per_K_mol_atoms": null}, "ground_state": {"method": "r²SCAN", "program": "our DFT code", "energy_above_hull_meV_per_atom": 47, "magnetic_order": "none"}, "notes_on_the_results": {"notes": ["There are imaginary modes at 4 of the 4 wavevectors that were calculated. The lowest calculated mode is 95i cm⁻¹ at A. It has 66% of its kinetic energy on O and 34% on Ba, and moves the atoms mostly perpendicular to c. O moves furthest. So the crystal would distort at 0 K, unless zero-point motion prevents it. Heat can make such a structure stable, which harmonic phonons can't show.", "The sums over the modes don't count as values, since they need every mode to be real. With every imaginary mode, which is 5.5% of all, taken as a real one of the same size, the sums over the zone give a mean frequency of 286 cm⁻¹, a zero-point energy of 53.2 meV per atom, and at 298 K an entropy of 27.3 and a heat capacity of 20.6 J/(K·mol of atoms). The lowest gap in the spectrum runs from 414 to 584 cm⁻¹."]}, "run_times": {"this_property": ["Our DFT code, r²SCAN single point, 15 runs (14 atoms, 4×4×4 k-mesh): 12 to 26 s each on 4 vCPUs, summing to 5.0 min.", "Our DFT code, r²SCAN single point, 35 runs (28 atoms, 32 k-points): 12 to 21 s each on 16 vCPUs (AMD EPYC), summing to 8.6 min.", "Our DFT code, r²SCAN DFPT permittivity and Born charges with their ground state (14 atoms, 48 k-points, further k-points of its own for the field's response): 13 s on 16 vCPUs (AMD EPYC).", "phonopy, phonon spectrum and thermal properties from given force constants (14 atoms): 9 s on 4 vCPUs (Intel Xeon).", "phonopy, phonon density of states from given force constants (14 atoms): 4 s on 4 vCPUs (Intel Xeon).", "phonopy, phonon dispersion from given force constants (14 atoms): 1 s on 4 vCPUs (Intel Xeon).", "Together these used 2.7 vCPU-hours."]}}